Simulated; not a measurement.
{"formula": "Mn5Si4O14", "space_group": "P-1", "property": "electric field gradients and quadrupole couplings", "method": {"name": "r²SCAN+U (U = 1.7 eV on Mn)", "program": "dft", "known_error": "In our tests on 74 crystals, none a known magnet or with a U, 83 quadrupole couplings lay typically 10% from the measured ones, but small ones can be far off, and in four salts with nearly degenerate d orbitals Fe's Mössbauer splittings were mostly 1.6 to 3 times too large."}, "notes": ["The gradients are for atoms at rest. Vzz is the tensor's principal value of largest size. A coupling is the size of eQVzz/h, for the isotope's tabulated quadrupole moment Q (Stone, IAEA, INDC(NDS)-0833, 2021). A site's number counts its element's sites in the structure's order.", "The gradients are those of the magnetic state, whose order, uneven filling of the orbitals or slight distortion can give a site a gradient or an asymmetry that the structure's symmetry forbids. Where it makes a site's atoms differ, the largest is given. An NQR line leaves out the hyperfine field of that order, which would split it.", "The remaining notes are on the crystal's structure and ground state.", "In our tests on oxides of divalent Mn or Ni, the gap in r²SCAN with a U was mostly too narrow, by up to 1.8 eV.", "r²SCAN+U can choose the wrong magnetic order, or give one to a crystal that really has none."], "caution": "Some of these results are doubtful; see the notes after them.", "structure": {"cell": {"a": 7.606, "b": 8.911, "c": 9.451, "alpha": 103.88, "beta": 99.88, "gamma": 104.56}, "sites": [["Mn", "2i", 0.1373, 0.0699, 0.2702], ["Mn", "2i", 0.2139, 0.7293, 0.2358], ["Mn", "2i", 0.2598, 0.3045, 0.6033], ["Mn", "2i", 0.2783, 0.1927, 0.9052], ["Mn", "2i", 0.3678, 0.4321, 0.2204], ["Si", "2i", 0.0737, 0.8095, 0.9267], ["Si", "2i", 0.2025, 0.923, 0.5643], ["Si", "2i", 0.271, 0.5618, 0.9139], ["Si", "2i", 0.404, 0.6789, 0.548], ["O", "2i", 0.0144, 0.1635, 0.4452], ["O", "2i", 0.1313, 0.6524, 0.8461], ["O", "2i", 0.1448, 0.9604, 0.8655], ["O", "2i", 0.1534, 0.2278, 0.1139], ["O", "2i", 0.1528, 0.8534, 0.1095], ["O", "2i", 0.2197, 0.9075, 0.3902], ["O", "2i", 0.2045, 0.3724, 0.8031], ["O", "2i", 0.2406, 0.5614, 0.0822], ["O", "2i", 0.2863, 0.1158, 0.6636], ["O", "2i", 0.3021, 0.6175, 0.3682], ["O", "2i", 0.3388, 0.8278, 0.6322], ["O", "2i", 0.3685, 0.258, 0.4312], ["O", "2i", 0.3647, 0.5305, 0.6216], ["O", "2i", 0.4902, 0.6518, 0.936]], "relaxed_in": "r²SCAN+U (U = 1.7 eV on Mn)", "starting_structure": "a calculated one from the Materials Project"}, "values": {"sites": {"Mn1": {"Vzz_1e21_V_per_m2": 3.66, "asymmetry": 0.56, "Vzz_axis": "at 61° to its shortest bond (to O)", "isotope": "55Mn", "quadrupole_coupling_size_MHz": 29.2, "highest_NQR_line_MHz": 8.31}, "Mn2": {"Vzz_1e21_V_per_m2": 8.97, "asymmetry": 0.27, "Vzz_axis": "at 86° to its shortest bond (to O)", "isotope": "55Mn", "quadrupole_coupling_size_MHz": 71.6, "highest_NQR_line_MHz": 21.2}, "Mn3": {"Vzz_1e21_V_per_m2": -4.48, "asymmetry": 0.98, "isotope": "55Mn", "quadrupole_coupling_size_MHz": 35.7, "highest_NQR_line_MHz": 9.48}, "Mn4": {"Vzz_1e21_V_per_m2": -8.16, "asymmetry": 0.96, "Vzz_axis": "towards a neighbouring O", "isotope": "55Mn", "quadrupole_coupling_size_MHz": 65.1, "highest_NQR_line_MHz": 17.3}, "Mn5": {"Vzz_1e21_V_per_m2": 6.0, "asymmetry": 0.39, "Vzz_axis": "at 66° to its shortest bond (to O)", "isotope": "55Mn", "quadrupole_coupling_size_MHz": 47.9, "highest_NQR_line_MHz": 14.0}, "Si1": {"Vzz_1e21_V_per_m2": -1.78, "asymmetry": 0.89}, "Si2": {"Vzz_1e21_V_per_m2": -2.13, "asymmetry": 0.81}, "Si3": {"Vzz_1e21_V_per_m2": -1.8, "asymmetry": 0.72}, "Si4": {"Vzz_1e21_V_per_m2": -1.21, "asymmetry": 0.57}, "O1": {"Vzz_1e21_V_per_m2": 5.63, "asymmetry": 0.81, "isotope": "17O", "quadrupole_coupling_size_MHz": 3.48, "highest_NQR_line_MHz": 0.95}, "O2": {"Vzz_1e21_V_per_m2": 8.02, "asymmetry": 0.39, "isotope": "17O", "quadrupole_coupling_size_MHz": 4.97, "highest_NQR_line_MHz": 1.45}, "O3": {"Vzz_1e21_V_per_m2": 5.39, "asymmetry": 0.82, "isotope": "17O", "quadrupole_coupling_size_MHz": 3.34, "highest_NQR_line_MHz": 0.909}, "O4": {"Vzz_1e21_V_per_m2": 4.0, "asymmetry": 0.75, "isotope": "17O", "quadrupole_coupling_size_MHz": 2.48, "highest_NQR_line_MHz": 0.682}, "O5": {"Vzz_1e21_V_per_m2": 5.93, "asymmetry": 0.76, "isotope": "17O", "quadrupole_coupling_size_MHz": 3.67, "highest_NQR_line_MHz": 1.01}, "O6": {"Vzz_1e21_V_per_m2": 6.48, "asymmetry": 0.82, "isotope": "17O", "quadrupole_coupling_size_MHz": 4.01, "highest_NQR_line_MHz": 1.09}, "O7": {"Vzz_1e21_V_per_m2": 5.73, "asymmetry": 0.64, "isotope": "17O", "quadrupole_coupling_size_MHz": 3.55, "highest_NQR_line_MHz": 0.997}, "O8": {"Vzz_1e21_V_per_m2": 6.26, "asymmetry": 0.74, "isotope": "17O", "quadrupole_coupling_size_MHz": 3.88, "highest_NQR_line_MHz": 1.07}, "O9": {"Vzz_1e21_V_per_m2": -6.12, "asymmetry": 0.97, "isotope": "17O", "quadrupole_coupling_size_MHz": 3.79, "highest_NQR_line_MHz": 1.01}, "O10": {"Vzz_1e21_V_per_m2": 5.75, "asymmetry": 0.8, "isotope": "17O", "quadrupole_coupling_size_MHz": 3.56, "highest_NQR_line_MHz": 0.972}, "O11": {"Vzz_1e21_V_per_m2": 8.34, "asymmetry": 0.4, "isotope": "17O", "quadrupole_coupling_size_MHz": 5.16, "highest_NQR_line_MHz": 1.5}, "O12": {"Vzz_1e21_V_per_m2": -7.37, "asymmetry": 0.69, "isotope": "17O", "quadrupole_coupling_size_MHz": 4.56, "highest_NQR_line_MHz": 1.27}, "O13": {"Vzz_1e21_V_per_m2": 7.68, "asymmetry": 0.85, "isotope": "17O", "quadrupole_coupling_size_MHz": 4.75, "highest_NQR_line_MHz": 1.29}, "O14": {"Vzz_1e21_V_per_m2": 5.45, "asymmetry": 0.84, "isotope": "17O", "quadrupole_coupling_size_MHz": 3.37, "highest_NQR_line_MHz": 0.916}}}, "ground_state": {"method": "r²SCAN+U", "program": "dft", "energy_above_hull_meV_per_atom": 60, "magnetic_order": "antiferromagnetic"}, "notes_on_the_results": {"notes": ["By Löwdin's projections, Mn2's d orbitals hold 5.00 electrons, and dxy + dx²−y² − (dxz + dyz)/2 − dz² is −0.30, with z along the axis of Vzz; Mn4's d orbitals hold 5.21 electrons, and dxy + dx²−y² − (dxz + dyz)/2 − dz² is −0.05, with z along the axis of Vzz; Mn5's d orbitals hold 5.23 electrons, and dxy + dx²−y² − (dxz + dyz)/2 − dz² is +0.04, with z along the axis of Vzz. These counts move charge from anions to cations, so they compare only between sites with like neighbours, and to about 0.03 electron. A positive imbalance makes Vzz more positive, but uneven p orbitals, which aren't counted, often outweigh it.", "Where the asymmetry is near 1, Vzz's sign and axis say little.", "The remaining notes are on the crystal's structure and ground state.", "The electrons with a U may settle in several states, and this is the lowest that a search found in this cell."]}, "run_times": {"this_property": ["r²SCAN+U single point with electric field gradients (92 atoms, 48 k-points, spin-polarised): 12 min on 32 vCPUs (Intel Xeon).", "r²SCAN+U single point (92 atoms, 48 k-points, spin-polarised): 8.1 min on 32 vCPUs (Intel Xeon).", "Together these used 11 vCPU-hours."]}}